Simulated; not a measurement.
{"formula": "C5H5CdIN6O", "space_group": "P2_1/c", "property": "electric field gradients and quadrupole couplings", "method": {"name": "r²SCAN+rVV10", "program": "dft", "known_error": "In our tests on 74 crystals, 83 quadrupole couplings of various elements lay typically 10% from the measured ones, and within 25% four times in five, though small ones can be far off."}, "notes": ["The gradients are for atoms at rest. Vzz is the tensor's principal value of largest size. A coupling is the size of eQVzz/h, for the isotope's tabulated quadrupole moment Q (Stone, IAEA, INDC(NDS)-0833, 2021). A site's number counts its element's sites in the structure's order.", "Spin–orbit coupling is left out, which can move the gradients at and beside I. In our tests it moved some heavy elements' by next to nothing, and Bi's in Bi₂Se₃ by over half.", "Our tests had no ²H, and no ¹⁴N in a molecule. Where water or a CH₃, NH₃ or NH₄ group turns, a measured coupling is an average, and can be far smaller.", "The remaining notes are on the crystal's structure and ground state.", "The gap in r²SCAN+rVV10 is typically 20 to 30% too narrow, by our tests.", "With spin–orbit coupling a gap in r²SCAN+rVV10 is usually too narrow, so it needn't be nearer the real one than the gap without."], "caution": "Some of these results are doubtful; see the notes after them.", "values": {"sites": {"Cd": {"Vzz_1e21_V_per_m2": -2.62, "asymmetry": 0.21}, "C1": {"Vzz_1e21_V_per_m2": 2.32, "asymmetry": 0.72}, "C2": {"Vzz_1e21_V_per_m2": 3.24, "asymmetry": 0.78}, "C3": {"Vzz_1e21_V_per_m2": 2.98, "asymmetry": 0.72}, "C4": {"Vzz_1e21_V_per_m2": 3.47, "asymmetry": 0.74}, "C5": {"Vzz_1e21_V_per_m2": -1.3, "asymmetry": 0.8}, "O": {"Vzz_1e21_V_per_m2": -12.8, "asymmetry": 0.83, "isotope": "17O", "quadrupole_coupling_size_MHz": 7.94, "highest_NQR_line_MHz": 2.16}, "N1": {"Vzz_1e21_V_per_m2": -8.35, "asymmetry": 0.43, "isotope": "14N", "quadrupole_coupling_size_MHz": 4.13, "highest_NQR_line_MHz": 3.54}, "N2": {"Vzz_1e21_V_per_m2": -8.17, "asymmetry": 0.33, "isotope": "14N", "quadrupole_coupling_size_MHz": 4.04, "highest_NQR_line_MHz": 3.36}, "N3": {"Vzz_1e21_V_per_m2": -7.43, "asymmetry": 0.6, "isotope": "14N", "quadrupole_coupling_size_MHz": 3.67, "highest_NQR_line_MHz": 3.3}, "N4": {"Vzz_1e21_V_per_m2": -6.67, "asymmetry": 0.97, "isotope": "14N", "quadrupole_coupling_size_MHz": 3.3, "highest_NQR_line_MHz": 3.27}, "N5": {"Vzz_1e21_V_per_m2": -7.82, "asymmetry": 0.46, "isotope": "14N", "quadrupole_coupling_size_MHz": 3.86, "highest_NQR_line_MHz": 3.34}, "N6": {"Vzz_1e21_V_per_m2": -9.51, "asymmetry": 0.4, "isotope": "14N", "quadrupole_coupling_size_MHz": 4.7, "highest_NQR_line_MHz": 3.99}, "H1": {"Vzz_1e21_V_per_m2": 2.82, "asymmetry": 0.08, "isotope": "2H", "quadrupole_coupling_size_MHz": 0.195, "highest_NQR_line_MHz": 0.15}, "H2": {"Vzz_1e21_V_per_m2": 3.86, "asymmetry": 0.11, "isotope": "2H", "quadrupole_coupling_size_MHz": 0.267, "highest_NQR_line_MHz": 0.207}, "H3": {"Vzz_1e21_V_per_m2": 2.73, "asymmetry": 0.08, "isotope": "2H", "quadrupole_coupling_size_MHz": 0.189, "highest_NQR_line_MHz": 0.145}, "H4": {"Vzz_1e21_V_per_m2": 2.74, "asymmetry": 0.07, "isotope": "2H", "quadrupole_coupling_size_MHz": 0.189, "highest_NQR_line_MHz": 0.145}, "H5": {"Vzz_1e21_V_per_m2": 2.92, "asymmetry": 0.15, "isotope": "2H", "quadrupole_coupling_size_MHz": 0.202, "highest_NQR_line_MHz": 0.159}, "I": {"Vzz_1e21_V_per_m2": 30.0, "asymmetry": 0.27, "Vzz_axis": "towards a neighbouring Cd", "isotope": "127I", "quadrupole_coupling_size_MHz": 499, "highest_NQR_line_MHz": 148}}}, "structure": {"cell": {"a": 7.173, "b": 10.095, "c": 15.936, "beta": 112.76}, "sites": [["Cd", "4e", 0.2431, 0.0555, 0.1474], ["C", "4e", 0.0912, 0.745, 0.3234], ["C", "4e", 0.09, 0.1705, 0.8483], ["C", "4e", 0.1794, 0.659, 0.7878], ["C", "4e", 0.1835, 0.239, 0.3114], ["C", "4e", 0.1954, 0.689, 0.4133], ["O", "4e", 0.283, 0.2509, 0.0774], ["N", "4e", 0.0888, 0.618, 0.7023], ["N", "4e", 0.0931, 0.1973, 0.2262], ["N", "4e", 0.1098, 0.6046, 0.4518], ["N", "4e", 0.2578, 0.573, 0.5307], ["N", "4e", 0.3901, 0.709, 0.4664], ["N", "4e", 0.4253, 0.6349, 0.5395], ["H", "4e", 0.1613, 0.1394, 0.9185], ["H", "4e", 0.2982, 0.1696, 0.6141], ["H", "4e", 0.325, 0.6156, 0.8282], ["H", "4e", 0.3337, 0.2014, 0.3506], ["H", "4e", 0.4042, 0.2472, 0.0619], ["I", "4e", 0.3667, 0.5428, 0.2132]], "relaxed_in": "r²SCAN+rVV10", "starting_structure": "a measured one from the Crystallography Open Database"}, "ground_state": {"method": "r²SCAN+rVV10", "program": "dft", "energy_above_hull_meV_per_atom": 234, "magnetic_order": "none"}, "notes_on_the_results": {"notes": ["By Löwdin's projections, I's p orbital along the axis of Vzz holds 1.78 electrons, and the two across it 1.94 each on average. These counts move charge from anions to cations, so they compare only between sites with like neighbours, and to about 0.03 electron. In our tests an imbalance of under 0.2 electron followed the gradient poorly.", "Where the asymmetry is near 1, Vzz's sign and axis say little.", "The remaining notes are on the crystal's structure and ground state.", "The ground state's band edges weren't searched for again with spin–orbit coupling, so its gap with that may be too wide."]}, "run_times": {"this_property": ["r²SCAN+rVV10 single point with electric field gradients (76 atoms, 40 k-points): 40 s on 16 vCPUs (AMD EPYC).", "r²SCAN+rVV10 single point (76 atoms, 40 k-points): 76 s on 16 vCPUs (AMD EPYC).", "Together these used 31 vCPU-minutes."]}}